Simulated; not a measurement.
{"formula": "NiPtSi2", "space_group": "P2_1/m", "property": "thermal expansion", "method": {"name": "the quasi-harmonic approximation to first order (Grüneisen's relation), by finite displacements in r²SCAN", "program": "The DFT code for the forces and stresses, with our own scripts for the phonons and their sums", "known_error": "In our test of r²SCAN on 24 metals, mostly elements, which left out unsettled results, the mean coefficient near 300 K was typically 10% from the measured one, and nine in ten were within 27%."}, "notes": ["Wavevectors q are in the reciprocal axes of the conventional cell.", "The values leave out spin–orbit coupling."], "values": {"mean_linear_expansion_at_300_K_1e-6_per_K": null}, "structure": {"cell": {"a": 5.298, "b": 3.489, "c": 5.858, "beta": 90.32}, "sites": [["Ni", "2e", 0.0045, 0.25, 0.3078], ["Pt", "2e", 0.5011, 0.25, 0.1994], ["Si", "2e", 0.1608, 0.25, 0.918], ["Si", "2e", 0.7023, 0.25, 0.5812]], "relaxed_in": "r²SCAN", "starting_structure": "an ordered model of a disordered alloy, made by putting other elements into a structure from the Materials Project or the Crystallography Open Database and relaxing it with the learned potential PET-OMat"}, "ground_state": {"method": "r²SCAN", "program": "dft", "energy_above_hull_meV_per_atom": 0, "magnetic_order": "none"}, "notes_on_the_results": {"notes": ["The expansion isn't settled, since its modes vary so much over the zone that these wavevectors don't stand for them, to judge by the learned potentials PET-OMAD and PET-MAD, on structures that the potentials relaxed and DFT didn't. The numbers that follow may be far off, and aren't counted as results. The phonons are frozen waves at 4 special wavevectors, in supercells of up to 32 atoms, with the crystal pulled and pushed by up to 0.8%. As a check, a set that samples the zone more coarsely (4 special wavevectors, in supercells of up to 16 atoms) gives a mean coefficient of 9.4 × 10⁻⁶/K and a mean Grüneisen parameter of 1.89. In one direction the two sets' coefficients differ by up to 1.6 × 10⁻⁶/K. Both sets were chosen from the lattice alone, since none of the learned potentials could guide the choice.", "At 300 K the mean linear coefficient is 9.2 × 10⁻⁶/K: 9.3 along a, 3.8 along b and 14.7 along c. The mean coefficient is 4.9 at 100 K, 8.1 at 200 K, 9.7 at 400 K, 10.0 at 500 K, 10.2 at 700 K and 10.4 at 1000 K, and averages 10.1 from 300 to 1000 K. By 1300 K its length in one direction has changed by over 1.7%, beyond which this first-order theory isn't trusted. At face value, and if the crystal stays solid, it gives 10.5 at 1300 K. The modes and the stiffness are kept as at 0 K, so above 300 K a real crystal's coefficient usually rises further than these do.", "At 300 K the coefficient is the mean Grüneisen parameter, 1.85, times the heat capacity, 2.74 J/(K cm³), over three times the bulk modulus, 182.7 GPa by Reuss's bound, all at the volume that zero-point motion gives at 0 K. The first two multiply to the thermal pressure coefficient, by which the pressure rises at fixed volume: 5.07 MPa/K. The full quasi-harmonic approximation, which lets the crystal soften as it swells, gives 9.7 × 10⁻⁶/K, which is no surer. Here the full approximation takes each frequency as a straight line in the strain. In our test on seven cubic crystals, a fifth to a third of its rise over the first-order value came from that simplification.", "The lower half of the modes, at 135 cm⁻¹ on average and with 48% of their kinetic energy on Pt, have a Grüneisen parameter of 1.82, and add 4.9 × 10⁻⁶/K to the mean coefficient. For the upper half (321 cm⁻¹, 89% on Si) those are 1.90 and 4.3. In the coarser set of wavevectors the parameters differ from these by up to 0.06, and the frequencies by up to 1%. The electrons add 0.1 × 10⁻⁶/K to the mean coefficient. No mode at these wavevectors has a negative Grüneisen parameter.", "In so low a symmetry the expansion's principal directions needn't be the cell's axes. The three principal coefficients are 3.8, 9.3 and 14.7 × 10⁻⁶/K at 300 K. The lowest lies at 90° to a, 0° to b and 90° to c, and the highest at 88° to a, 90° to b and 2° to c. At that rate β changes by −0.02° for each 1000 K.", "Zero-point motion changes the static crystal's volume by +0.50%, and warming to 300 K by a further +0.53%, which makes 13.67 Å³ per atom. That takes the bulk modulus from the static crystal's 186.8 GPa to 178.4. The heat capacity at 300 K is 22.5 J/(K·mol of atoms) at constant volume, and 22.8 at constant pressure. Of each, 0.2 is the electrons'.", "The calculated modes' frequencies follow, in cm⁻¹ at the volume of 0 K, with each one's Grüneisen parameter under an even pressure in brackets. At q = (0, 1/4, 1/4), which stands for 25.0% of the zone: 64 (0.60), 76 (1.78), 98 (1.89), 105 (2.19), 108 (1.94), 125 (1.99), 133 (2.41), 139 (2.11), 148 (2.26), 184 (1.91), 211 (1.64), 225 (1.38), 241 (1.85), 261 (1.99), 263 (2.37), 287 (2.23), 308 (2.02), 320 (2.19), 333 (1.83), 339 (1.98), 357 (1.64), 365 (1.57), 383 (1.59), 406 (1.44). At q = (1/4, 1/4, 1/4), which stands for 25.0% of the zone: 71 (0.67), 83 (1.57), 98 (2.22), 103 (1.89), 106 (1.67), 129 (1.76), 133 (2.57), 143 (1.80), 144 (2.53), 183 (1.98), 203 (1.54), 218 (1.50), 242 (1.86), 257 (2.11), 261 (2.44), 286 (2.21), 311 (1.98), 327 (2.19), 333 (1.92), 340 (1.85), 348 (1.70), 366 (1.46), 383 (1.53), 406 (1.49). At q = (1/4, 1/4, −1/4), which stands for 25.0% of the zone: 70 (0.68), 81 (1.67), 101 (1.54), 108 (1.79), 113 (2.21), 126 (2.07), 133 (2.51), 136 (1.82), 149 (2.18), 181 (1.96), 206 (1.55), 219 (1.66), 238 (1.86), 257 (2.25), 262 (2.00), 283 (2.36), 309 (1.94), 324 (2.16), 333 (1.91), 339 (1.83), 359 (1.62), 363 (1.60), 383 (1.57), 407 (1.46). At q = (1/2, 1/4, −1/4), which stands for 25.0% of the zone: 77 (1.10), 90 (1.59), 102 (1.46), 107 (2.30), 111 (1.41), 127 (1.74), 133 (2.06), 139 (2.74), 144 (1.85), 181 (2.12), 193 (1.60), 208 (1.94), 239 (1.86), 251 (2.20), 260 (2.21), 282 (2.38), 310 (1.91), 329 (2.13), 332 (1.99), 341 (1.80), 349 (1.70), 365 (1.50), 384 (1.51), 406 (1.51).", "In DFT the crystal has no imaginary mode at the wavevectors that were calculated for these numbers, at the volume that it has at rest. The electrons are smeared by 0.25 eV, which can hide an instability that comes from states near the Fermi level. The crystal is stable throughout the zone in the learned potentials PET-OMAD, PET-MAD and PET-OMat, on structures that the potentials relaxed and DFT didn't. In a metal the axes are much less sure than their mean. Left out are defects, melting and other changes of phase, and any anharmonicity beyond the modes' shift with strain.", "A separate calculation of its harmonic spectrum, by frozen waves, found no imaginary mode at its own wavevectors."]}, "run_times": {"this_property": ["The learned potential PET-OMAD, relaxation, and quasi-harmonic phonons in supercells (8-atom unit cell): 2.9 min on 4 vCPUs (AMD EPYC).", "The learned potential PET-MAD, relaxation, and quasi-harmonic phonons in supercells (8-atom unit cell): 4.4 min on 4 vCPUs (AMD EPYC).", "The learned potential PET-OMat, relaxation, and quasi-harmonic phonons in supercells (8-atom unit cell): 2.9 min on 4 vCPUs (AMD EPYC).", "r²SCAN single point, 656 runs: from 9 s (8 atoms, 784 k-points) to 1.8 min (32 atoms, 80 k-points, 526 eV cutoff) on 16 vCPUs, summing to 6.1 h.", "Together these used 98 vCPU-hours."]}}